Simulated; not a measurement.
{"formula": "C12H16O2", "space_group": "P2_1/c", "property": "spin–orbit splittings at the band edges", "method": {"name": "r²SCAN with spin–orbit coupling", "program": "dft", "known_error": "In our tests on 11 semiconductors with no atom heavier than tellurium, r²SCAN's split-off energies were typically 5% under the measured ones (in Carrier and Wei, arXiv:cond-mat/0403409), while its gaps are usually too narrow, and its spin splittings have had only one test against measurement (Sakano et al., arXiv:1205.3005)."}, "notes": ["The bands, and so the gap, were made self-consistent with spin–orbit coupling, with no atom moved.", "The crystal has an inversion, which with time reversal keeps every level twofold, so no band's spins are split.", "Coordinates of k are in the reciprocal axes of the conventional cell.", "The remaining notes are on the crystal's structure and ground state.", "In a crystal of molecules, the gap in r²SCAN+rVV10 was typically 35 to 45% narrower than by G₀W₀ in our tests."], "structure": {"cell": {"a": 8.194, "b": 5.385, "c": 12.845, "beta": 125.21}, "sites": [["C", "4e", 0.0122, 0.2425, 0.3534], ["C", "4e", 0.0421, 0.528, 0.0976], ["C", "4e", 0.1253, 0.6183, 0.0206], ["C", "4e", 0.2288, 0.1864, 0.9233], ["C", "4e", 0.3384, 0.5413, 0.0747], ["C", "4e", 0.3544, 0.2385, 0.5637], ["H", "4e", 0.1076, 0.6815, 0.5044], ["H", "4e", 0.1485, 0.0886, 0.6787], ["H", "4e", 0.2376, -0.0108, 0.9075], ["H", "4e", 0.2823, 0.2109, 0.3747], ["H", "4e", 0.3035, 0.1614, 0.1145], ["H", "4e", 0.3872, 0.635, 0.0213], ["H", "4e", 0.4371, 0.6028, 0.1739], ["H", "4e", 0.5106, 0.2094, 0.1094], ["O", "4e", 0.1195, 0.6389, 0.7384]], "relaxed_in": "r²SCAN+rVV10", "starting_structure": "a measured one from the Crystallography Open Database"}, "values": {"r²SCAN_gap_without_the_coupling_eV": 3.77, "r²SCAN_gap_with_the_coupling_eV": 3.77, "valence_top_at": "zone-boundary point k = (0.5, 0, 0)", "conduction_bottom_at": "near k = (0.5, 0.29, 0)", "valence_spin_splitting_meV": 0, "valence_spin_splitting_coefficient_α_eV_Å": 0, "conduction_spin_splitting_meV": 0, "conduction_spin_splitting_coefficient_α_eV_Å": 0}, "ground_state": {"method": "r²SCAN+rVV10", "program": "dft", "energy_above_hull_meV_per_atom": 150, "magnetic_order": "none"}, "notes_on_the_results": {"notes": ["Without the coupling, neither edge is a threefold level that lies clear of the other bands, so no split-off energy is given.", "The remaining notes are on the crystal's structure and ground state.", "Its volume ends 7% smaller than in the measured structure from which it began. The calculation leaves out thermal and zero-point expansion."]}, "run_times": {"this_property": ["r²SCAN single point, 2 runs (60 atoms): 6 s (90 k-points) and 9 s (24 k-points) on 16 vCPUs.", "r²SCAN single point with band energies, 2 runs (60 atoms, 24 k-points): 13 s (bands at 73 k-points) and 13 s (bands at 53 k-points) on 16 vCPUs.", "r²SCAN+SOC single point with band energies (60 atoms, 24 k-points, with a search for the band edges over many further k-points): 17 s on 16 vCPUs (Intel Xeon).", "Together these used 15 vCPU-minutes."]}}